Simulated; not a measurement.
{"fragment": "SiF2I2", "formula": "SiF2I2", "face": "C54-TiSi₂(111)", "about": "Part of a network of reactions for the thermal atomic layer deposition of TiSi2 on itself. The slab was cut from the crystal at rev-vdW-DF2's lattice (a = 4.805, b = 8.267, c = 8.541 Å), and is 6.9 Å thick, with its lowest 42% of atoms held and Si outermost. In rev-vdW-DF2 it had the lowest surface energy of 26 endings of 9 low-index faces that aren't polar, each in its smallest cell, at chemical potentials midway between those of the film's equilibria with its two neighbouring solids. In rev-vdW-DF2's tests of this slab with Cl, CO and an adatom, a finer k-mesh than the energies' moved an energy of adsorption by up to 0.01 eV (1.1%), a wider cell (where the site was the same) by 0.006 eV (0.5%), and more held layers by 0.04 eV (3.5%), where the percentages are of those energies' mean size. The film is taken to be this form of the crystal, though it may grow in another, or be amorphous.", "method": "Plane-wave PAW DFT. rev-vdW-DF2 made the structures and vibrations, from starts that learned potentials proposed, and r²SCAN+rVV10, optB88-vdW and RPBE are single points on those structures. optB88-vdW is close kin to rev-vdW-DF2, so their agreement shows little, and RPBE has no dispersion, so it binds large fragments too weakly. A star marks what is adsorbed. Each fragment is alone in its cell on a clean face, where a film that grows is crowded and rough. Energies are electronic, with no zero-point energy unless they say so. The slab is Ti24Si48, with its lowest 30 atoms held, in a cell of 1.36 nm² by 25 Å, with a dipole correction. Its k-mesh is 2×2 shifted for structures and 3×3 for energies, which are extrapolated from a Gaussian smearing of 0.2 eV. Each energy had a search for lower electronic states. rev-vdW-DF2's also tested for a magnet, and the other methods have spin only where it found one. Free molecules and solids were relaxed in rev-vdW-DF2 too, in cells and meshes of their own, and each method has one cutoff for them and the slab. Atoms count as bonded within 1.22 times the sum of their covalent radii plus 0.1 Å, and hollows of different stacking aren't told apart. Wavenumbers are with the slab held still, so by the reduced mass the stretch of a bond to one of its atoms is too low, by up to about half where that atom is much the lighter.", "search": "The learned potential PET-MAD relaxed 112 starts, which were made by bringing the free molecule down onto the face, so a form that lies behind a barrier isn't among them. It then tried 96 changes to the lowest. Another learned potential relaxed 144 more starts. DFT relaxed 5 of the proposed structures.", "known_errors": ["Against 9 binding energies of H, O and small molecules on Ru, Rh and Ir, derived from measurements, the mean absolute error was 0.33 eV (29% of the mean size) in rev-vdW-DF2, 0.49 (43%) in r²SCAN+rVV10, 0.33 (29%) in optB88-vdW and 0.29 (25%) in RPBE. In rev-vdW-DF2, all of them were too strong. RPBE's error is mostly that of NH₃ and two alkanes, which it binds too weakly or not at all. In rev-vdW-DF2, 7 differences between them of over 0.2 eV (0.61 on average) were 25% off, and 100% had the right sign. So rev-vdW-DF2 missed our pass mark (0.2 eV and 25%, with differences under 50% off and 85% right in sign). Trends between faces are barely tested. No measured case had a halogen, a precursor or a large ligand, or was on Mo or a compound.", "A random 75 early fragments were searched again, about three times as hard and from another seed. In rev-vdW-DF2 that found a state over 0.1 eV lower (3% of a mean formation energy) in 6 of them, by at most 0.8 eV. The larger ones among them had had about 50 to 65 starts on PET-MAD, where later ones have 112."], "adsorption_energy_eV": {"reaction": "SiF2I2(g) → SiF2I2*", "rev-vdW-DF2": -0.46, "r²SCAN+rVV10": -0.48, "optB88-vdW": -0.58, "RPBE": 0.23, "range": "0.81 eV, 185% of their mean size (0.12 eV without RPBE)", "signs": "differ, but only by RPBE's"}, "formation_energy_eV": {"reaction": "2 HF(g) + SiH4(g) + 2 HI(g) → SiF2I2* + 4 H2(g)", "rev-vdW-DF2": -4.22, "r²SCAN+rVV10": -4.47, "optB88-vdW": -4.48, "RPBE": -3.14, "range": "1.34 eV, 33% of their mean size (0.26 eV without RPBE)", "signs": "agree"}, "desorption": {"about": "Whole, by detailed balance with an ideal gas, assuming that every collision sticks with no barrier, on 15 sites a nm². It may react sooner. The adsorbate's atoms vibrate harmonically on a rigid slab, with imaginary modes and those under 50 cm⁻¹ raised to that, which understates the entropy of what is loosely bound.", "°C": [200, 300, 400], "rev-vdW-DF2_zero_point_change_on_adsorbing_eV": 0.02, "free_energy_of_adsorption_at_10_Pa_eV": {"rev-vdW-DF2": [0.85, 1.11, 1.37], "r²SCAN+rVV10": [0.84, 1.1, 1.36], "optB88-vdW": [0.74, 1.0, 1.26]}, "log10_rate_constant_per_s": {"rev-vdW-DF2": [12.8, 13.4, 13.8], "r²SCAN+rVV10": [12.6, 13.3, 13.8], "optB88-vdW": [11.5, 12.4, 13.0], "range": [1.3, 1.0, 0.8]}, "unbound_at_this_structure_or_too_weakly_bound_for_a_rate_in": ["RPBE"]}, "in_rev-vdW-DF2": {"bonded": "no bond to the slab", "bonds_to_the_slab_Å": "none, and the nearest contact is 3.84 Å", "own_bonds_Å": {"F1–Si2": 1.59, "Si2–F3": 1.59, "Si2–I4": 2.43, "Si2–I5": 2.42}, "bader_charge_e": -0.03, "bader_charges_e": {"F1": -0.86, "Si2": 2.63, "F3": -0.84, "I4": -0.48, "I5": -0.48}, "work_function_eV": {"clean": 4.68, "with_it": 4.76}, "largest_move_of_a_slab_atom_Å": 0.01, "wavenumbers_cm-1": "9 12 14 24 24 27 78 157 186 204 212 353 446 833 912", "poses_and_their_eV_above_it_on_the_structures_mesh": [["no bond to the slab", 0.0], ["no bond to the slab", 0.02]], "structure_Å": "F1 0.00 0.00 3.02; Si2 1.20 -0.79 3.72; F3 0.97 -0.67 5.29; I4 3.29 0.30 3.14; I5 1.10 -3.12 3.06"}, "run_times": ["a search for a fragment's poses with the learned potential PET-MAD (77 atoms): 327 s on 16 vCPUs (AMD EPYC).", "relaxations with a learned potential, and not DFT (77 atoms): 15 s on one shared H100.", "rev-vdW-DF2 relaxation of a slab, 6 runs (72 to 77 atoms): 25 to 290 s each on 16 vCPUs (AMD EPYC, Intel Xeon).", "rev-vdW-DF2 single point on a slab, with a search for lower electronic states, 3 runs (72 to 77 atoms): 14 to 325 s each on 16 vCPUs (AMD EPYC, Intel Xeon).", "r²SCAN+rVV10 single point on a slab, with a search for lower electronic states, 2 runs (72 to 77 atoms): 85 to 196 s each on 16 vCPUs (AMD EPYC, Intel Xeon).", "optB88-vdW single point on a slab, with a search for lower electronic states, 2 runs (72 to 77 atoms): 27 to 48 s each on 16 vCPUs (AMD EPYC).", "RPBE single point on a slab, with a search for lower electronic states, 2 runs (72 to 77 atoms): 19 to 28 s each on 16 vCPUs (AMD EPYC).", "rev-vdW-DF2 force constants of an adsorbate by finite differences in the DFT code (77 atoms): 359 s on 16 vCPUs (AMD EPYC)."]}